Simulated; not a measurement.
{"formula": "Cs2LaPuS4", "space_group": "P2/m", "property": "magnetic ground state among collinear orders", "method": {"name": "r²SCAN+rVV10", "program": "dft", "known_error": "On compounds of Ce, Yb and the actinides in our tests, it told rightly whether a magnet has a net moment or is an antiferromagnet in 29 of 41, and gave moments to 30 of 43 that have no magnetic order."}, "notes": ["The moments are spins alone, and a site's is that within a sphere whose radius is about 0.4 of its atom's shortest bond.", "A label such as S2 counts that element's sites, in the structure's order.", "The values with spin–orbit coupling rest on a further run, with no atom moved and the spins started along c. All the others leave it out. A small change in an actinide's spin doesn't show that the coupling matters little.", "A partly filled 5f shell has several states in r²SCAN, and a calculation can end in one that is up to 0.1 eV per atom above the lowest, with another gap and another ranking of the magnetic orders.", "The moments on plutonium are the spins alone, without the orbital moment, which opposes the spin and is usually as large or larger. The real moments on plutonium, and their order, may be quite different, or they may vanish. With five 5f electrons plutonium's real moment is about 1 μB at most, and with six it is zero, so a larger spin here doesn't mean a larger real moment.", "r²SCAN puts the filled 5f levels of plutonium too high and the empty ones too low, so the real gap may be much wider than r²SCAN's.", "With spin–orbit coupling a gap in r²SCAN+rVV10 is usually too narrow, so it needn't be nearer the real one than the gap without."], "caution": "Some of these results are doubtful; see the notes after them.", "values": {"magnetic_order": "ferromagnetic", "kind_of_order_is_decided_in_this_method": false, "net_moment_μB_per_formula_unit": 5.0, "magnetisation_T": 0.23, "site_moments_μB": {"Pu": 4.75, "S2": -0.04}, "with_spin_orbit": {"sizes_of_spin_moments_μB": {"Pu": 4.57}, "net_spin_moment_μB_per_formula_unit": 4.85}, "without_it_on_the_same_k_points": {"sizes_of_spin_moments_μB": {"Pu": 4.75}, "net_spin_moment_μB_per_formula_unit": 5.0}, "list_of_orders": [{"order": "spins opposed in none of the Pu–Pu pairs at 4.26 Å, none at 7.33 Å and all at 8.38 Å", "energy_meV_per_magnetic_atom": -0.6}, {"order": "spins opposed in all of the Pu–Pu pairs at 4.26 Å, all at 7.33 Å and none at 8.38 Å", "energy_meV_per_magnetic_atom": -0.4}, {"order": "spins opposed in all of the Pu–Pu pairs at 4.26 Å, all at 7.33 Å and all at 8.38 Å", "energy_meV_per_magnetic_atom": -0.2}, {"order": "spins opposed in none of the Pu–Pu pairs at 4.26 Å, all at 7.33 Å and none at 8.38 Å", "energy_meV_per_magnetic_atom": -0.2}, {"order": "parallel spins", "energy_meV_per_magnetic_atom": 0}]}, "structure": {"cell": {"a": 7.331, "b": 4.258, "c": 8.378, "beta": 107.02}, "sites": [["Cs", "1a", 0, 0, 0], ["Cs", "1e", 0.5, 0.5, 0], ["La", "1f", 0, 0.5, 0.5], ["Pu", "1g", 0.5, 0, 0.5], ["S", "2m", 0.236, 0, 0.6884], ["S", "2n", 0.2792, 0.5, 0.3151]], "relaxed_in": "r²SCAN+rVV10", "starting_structure": "a calculated one from the Alexandria database"}, "ground_state": {"method": "r²SCAN+rVV10", "program": "dft", "energy_above_hull_meV_per_atom": 4}, "notes_on_the_results": {"notes": ["By their coarse meshes of k-points, the list's energies can be several meV off.", "The lowest orders that were compared lie within 1 meV per magnetic atom of each other, so in this method the crystal would order only below about 10 K, if at all, unless other pairs of spins couple more strongly.", "The magnetic order is undecided, since the lowest states are too close to rank with confidence. One of them has opposed spins and no net moment, and the values are for another.", "This is the lowest state found from eight collinear starts. The list's distances and energies, per Pu, are from rougher runs with fewer k-points, on the structure relaxed from parallel spins. With the full k-points, and relaxed only where that promised a gain, the best other state lies within 0.1 meV per Pu of it. In the rougher runs, an opposed order at −0.1 meV per Pu has a gap in r²SCAN+rVV10 that is 0.30 eV wider than parallel spins'. The list leaves out further states, from −0.1 up."]}}